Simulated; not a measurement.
{"formula": "Ta3W(PO4)6", "space_group": "R3", "property": "electric field gradients and quadrupole couplings", "method": {"name": "r²SCAN+U (U = 3 eV on W)", "program": "dft", "known_error": "In our tests on 74 crystals, none a known magnet or with a U, 83 quadrupole couplings lay typically 10% from the measured ones, but small ones can be far off, and in four salts with nearly degenerate d orbitals Fe's Mössbauer splittings were mostly 1.6 to 3 times too large."}, "notes": ["The gradients are for atoms at rest. Vzz is the tensor's principal value of largest size. A coupling is the size of eQVzz/h, for the isotope's tabulated quadrupole moment Q (Stone, IAEA, INDC(NDS)-0833, 2021). A site's number counts its element's sites in the structure's order.", "Spin–orbit coupling is left out, which can move the gradients at and beside Ta and W. In our tests it moved some heavy elements' by next to nothing, and Bi's in Bi₂Se₃ by over half.", "We haven't compared a gradient at W with measurement, so the known error doesn't cover it.", "The gradients are those of the magnetic state, whose order, uneven filling of the orbitals or slight distortion can give a site a gradient or an asymmetry that the structure's symmetry forbids. Where it makes a site's atoms differ, the largest is given. An NQR line leaves out the hyperfine field of that order, which would split it.", "The remaining notes are on the crystal's structure and ground state.", "The gap in r²SCAN+U may be too narrow, but a U on Mo or W can also open a gap in a crystal that is really a metal.", "The magnetic orders were compared without spin–orbit coupling, which is strong on W, and can change which is lowest.", "r²SCAN+U can choose the wrong magnetic order, or give one to a crystal that really has none."], "caution": "The crystal's structure or ground state is in some doubt; see the notes after the results.", "values": {"sites": {"Ta1": {"Vzz_1e21_V_per_m2": 4.77, "asymmetry": 0.0, "isotope": "181Ta", "quadrupole_coupling_size_MHz": 366, "highest_NQR_line_MHz": 78.4}, "Ta2": {"Vzz_1e21_V_per_m2": 5.93, "asymmetry": 0.0, "isotope": "181Ta", "quadrupole_coupling_size_MHz": 454, "highest_NQR_line_MHz": 97.4}, "Ta3": {"Vzz_1e21_V_per_m2": -1.21, "asymmetry": 0.0, "isotope": "181Ta", "quadrupole_coupling_size_MHz": 92.5, "highest_NQR_line_MHz": 19.8}, "W": {"Vzz_1e21_V_per_m2": 1.53, "asymmetry": 0.0}, "P1": {"Vzz_1e21_V_per_m2": -3.37, "asymmetry": 0.36}, "P2": {"Vzz_1e21_V_per_m2": -2.85, "asymmetry": 0.31}, "O1": {"Vzz_1e21_V_per_m2": 9.72, "asymmetry": 0.07, "Vzz_axis": "towards a neighbouring P", "isotope": "17O", "quadrupole_coupling_size_MHz": 6.01, "highest_NQR_line_MHz": 1.8}, "O2": {"Vzz_1e21_V_per_m2": 10.2, "asymmetry": 0.03, "Vzz_axis": "towards a neighbouring P", "isotope": "17O", "quadrupole_coupling_size_MHz": 6.29, "highest_NQR_line_MHz": 1.89}, "O3": {"Vzz_1e21_V_per_m2": 10.0, "asymmetry": 0.1, "Vzz_axis": "towards a neighbouring P", "isotope": "17O", "quadrupole_coupling_size_MHz": 6.22, "highest_NQR_line_MHz": 1.86}, "O4": {"Vzz_1e21_V_per_m2": 9.93, "asymmetry": 0.12, "Vzz_axis": "towards a neighbouring P", "isotope": "17O", "quadrupole_coupling_size_MHz": 6.15, "highest_NQR_line_MHz": 1.84}, "O5": {"Vzz_1e21_V_per_m2": 9.8, "asymmetry": 0.12, "Vzz_axis": "towards a neighbouring P", "isotope": "17O", "quadrupole_coupling_size_MHz": 6.06, "highest_NQR_line_MHz": 1.81}, "O6": {"Vzz_1e21_V_per_m2": 9.95, "asymmetry": 0.11, "Vzz_axis": "towards a neighbouring P", "isotope": "17O", "quadrupole_coupling_size_MHz": 6.16, "highest_NQR_line_MHz": 1.84}, "O7": {"Vzz_1e21_V_per_m2": 9.86, "asymmetry": 0.06, "Vzz_axis": "towards a neighbouring P", "isotope": "17O", "quadrupole_coupling_size_MHz": 6.11, "highest_NQR_line_MHz": 1.83}, "O8": {"Vzz_1e21_V_per_m2": 9.69, "asymmetry": 0.07, "Vzz_axis": "towards a neighbouring P", "isotope": "17O", "quadrupole_coupling_size_MHz": 6.0, "highest_NQR_line_MHz": 1.8}}}, "structure": {"cell": {"a": 8.679, "c": 22.36}, "sites": [["Ta", "3a", 0, 0, 0], ["Ta", "3a", 0, 0, 0.2151], ["Ta", "3a", 0, 0, 0.4986], ["W", "3a", 0, 0, 0.7143], ["P", "9b", 0.0048, 0.7208, 0.1067], ["P", "9b", 0.0508, 0.3823, 0.2747], ["O", "9b", -0.004, 0.1867, 0.2622], ["O", "9b", 0.0213, 0.1949, 0.5513], ["O", "9b", 0.0509, 0.847, 0.0526], ["O", "9b", 0.0583, 0.8369, 0.7679], ["O", "9b", 0.1715, 0.444, 0.3277], ["O", "9b", 0.1494, 0.6604, 0.8299], ["O", "9b", 0.1762, 0.4576, 0.6185], ["O", "9b", 0.1611, 0.685, 0.1147]], "relaxed_in": "r²SCAN+U (U = 3 eV on W)", "starting_structure": "a guess, made by putting other elements into a known structure and scaling its cell"}, "ground_state": {"method": "r²SCAN+U", "program": "dft", "energy_above_hull_meV_per_atom": 0, "magnetic_order": "ferromagnetic", "kind_of_order_is_decided_in_this_method": false}, "notes_on_the_results": {"notes": ["By Löwdin's projections, O2's p orbital along the axis of Vzz holds 1.54 electrons, and the two across it 1.77 each on average; O3's p orbital along the axis of Vzz holds 1.54 electrons, and the two across it 1.77 each on average; O6's p orbital along the axis of Vzz holds 1.54 electrons, and the two across it 1.77 each on average. These counts move charge from anions to cations, so they compare only between sites with like neighbours, and to about 0.03 electron. In our tests such counts followed large changes of a gradient, but not always those of about 10%.", "The remaining notes are on the crystal's structure and ground state.", "The magnetic order is undecided, since the lowest states are too close to rank with confidence. The spins lie 8.7 Å or more apart and hardly couple, so they would be paramagnetic at all but the lowest temperatures."]}, "run_times": {"this_property": ["r²SCAN+U single point with electric field gradients (34 atoms, 98 k-points, spin-polarised): 51 s on 16 vCPUs (AMD EPYC).", "r²SCAN+U single point (34 atoms, 98 k-points, spin-polarised): 66 s on 16 vCPUs (AMD EPYC).", "Together these used 31 vCPU-minutes."]}}